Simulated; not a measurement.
{"formula": "Cs2Cd3Te4", "space_group": "Ibam", "property": "the gap and the moments in a hybrid functional", "method": {"name": "a hybrid functional, starting from the crystal as relaxed in r²SCAN+rVV10", "program": "dft", "settings": {"hybrid": "r2SCAN0"}, "run_in": "r²SCAN0", "as_run": ["The DFT code calculated the crystal as relaxed in r²SCAN+rVV10, with no atom moved, in r²SCAN0, which has 25% exact exchange at every range, with the rest of exchange and correlation from r²SCAN."], "in_general": "Bands and any moments are made self-consistent in the hybrid from the ground state's magnetic order, with atoms held and without spin–orbit coupling. The less a crystal screens, the more exact exchange it needs. In our tests against 125 nonmagnetic solids' measured gaps, HSE06 was mostly nearer where PBE0 gave under 5 eV, which averaged 0.5 too wide. PBE0 was nearer above. Beyond 6.5 eV both fell short. The DFT code gives the levels and the moments, and our own scripts find the band edges among them.", "caveats": ["Spin–orbit coupling, which is left out, may narrow this gap. In our tests on 257 tellurides, pooled over methods from PBE and r²SCAN to hybrids and G₀W₀, it took 0.2 eV off the gap in the median, and up to 0.6."]}, "notes": ["The DFT code calculated the crystal as relaxed in r²SCAN+rVV10, with no atom moved, in r²SCAN0, which has 25% exact exchange at every range, with the rest of exchange and correlation from r²SCAN."], "structure": {"cell": {"a": 6.716, "b": 13.124, "c": 15.493}, "sites": [["Cs", "8j", 0.2309, 0.3779, 0], ["Cd", "4a", 0, 0, 0.25], ["Cd", "8g", 0, 0.2719, 0.25], ["Te", "16k", 0.2267, 0.8699, 0.3595]], "relaxed_in": "r²SCAN+rVV10", "starting_structure": "a measured one from the Crystallography Open Database"}, "values": {"band_gap_by_r²SCAN0_in_eV": 3.44}, "notes_on_the_results": {"notes": ["Band gap (r²SCAN0): 3.44 eV, direct, at Γ. Spin–orbit coupling, which is left out, may narrow this gap. In our tests on 257 tellurides, pooled over methods from PBE and r²SCAN to hybrids and G₀W₀, it took 0.2 eV off the gap in the median, and up to 0.6. r²SCAN+rVV10's own gap is 2.17 eV, and direct."]}, "run_times": {"this_calculation": ["r²SCAN0 single point with band energies (18 atoms, 24 k-points, bands at 2 k-points): 3.5 min on 32 vCPUs (Intel Xeon)."]}}